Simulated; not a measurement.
{"formula": "SrCa2MoO6", "space_group": "P2_1/c", "property": "lattice thermal conductivity", "of": {"temperature_K": 300}, "method": {"name": "harmonic phonons by finite displacements in r²SCAN", "program": "Our DFT code for the forces and phonopy 4.13 for the interpolation, with our own scripts for the force constants and sums", "known_error": "In our tests of r²SCAN, 11 of 136 crystals with a measured structure had an imaginary mode, and in 7 crystals whose lowest mode was at 20i to 73i cm⁻¹, VASP's lay within 9 cm⁻¹ of it."}, "notes": ["Wavevectors q are in the reciprocal axes of the conventional cell.", "The remaining notes are on the crystal's structure and ground state.", "The gap in r²SCAN is typically 20 to 30% too narrow, by our tests."], "values": {"conductivity_W_per_m_K": null}, "structure": {"cell": {"a": 5.567, "b": 6.001, "c": 9.801, "beta": 123.67}, "sites": [["Sr", "2a", 0, 0, 0], ["Ca", "4e", 0.2177, 0.05, 0.7287], ["Mo", "2d", 0.5, 0, 0.5], ["O", "4e", 0.1728, 0.1587, 0.4628], ["O", "4e", 0.2546, 0.7384, 0.4053], ["O", "4e", 0.41, 0.0877, 0.2866]], "relaxed_in": "r²SCAN", "starting_structure": "a calculated one from the Alexandria database"}, "ground_state": {"method": "r²SCAN", "program": "our DFT code", "energy_above_hull_meV_per_atom": 84, "magnetic_order": "none"}, "notes_on_the_results": {"notes": ["No conductivity was calculated, since the Boltzmann equation needs every phonon to be real.", "There are imaginary modes at 1 of the 8 wavevectors that were calculated. The lowest calculated mode is 67i cm⁻¹ at q = (1/2, 0, 0). It has 50% of its kinetic energy on Sr, 39% on O and 12% on Ca. So the crystal would distort at 0 K, unless zero-point motion prevents it. Heat can make such a structure stable, which harmonic phonons can't show."]}, "run_times": {"this_property": ["Our DFT code, r²SCAN single point (20 atoms, 64 k-points): 17 s on 4 vCPUs (AMD EPYC).", "Our DFT code, r²SCAN single point, 145 runs: from 6 s (20 atoms, 64 k-points) to 33 s (40 atoms, 32 k-points) on 16 vCPUs, summing to 41 min.", "Our DFT code, r²SCAN DFPT permittivity and Born charges with their ground state (20 atoms, 60 k-points, further k-points of its own for the field's response): 22 s on 16 vCPUs (AMD EPYC).", "phonopy, phonon spectrum and thermal properties from given force constants (20 atoms): 6 s on 4 vCPUs (AMD EPYC).", "phonopy, phonon density of states from given force constants (20 atoms): 2 s on 4 vCPUs (AMD EPYC).", "Together these used 11 vCPU-hours."]}}